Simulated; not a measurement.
{"formula": "CdSb", "space_group": "Pbca", "property": "the electronic and static permittivities, Born charges and optical vibrations at Γ", "method": {"name": "the dielectric response, starting from the crystal as relaxed in B3LYP", "program": "our DFT code", "as_run": ["Our DFT code calculated the response to a field and the vibrations at Γ by perturbation theory in B3LYP, for the relaxed crystal. The force constants come from a coarser k-mesh than usual, and are corrected by the change that r²SCAN shows between the two."], "in_general": "Perturbation theory gives the electronic permittivity and, except in most magnets, the Born charges. Where it can't take the ground state's functional, another stands in. Harmonic vibrations give the ions' part. Against measurements, r²SCAN's electronic permittivity was typically 5% off (HSE06's 2%), at worst 31% high or 66% low, and the top frequency 3%. Across 120 crystals, r²SCAN's static permittivity was typically 4% off below 20, and 21% above. Our DFT code gives the electrons' response and force constants. A repeat uses VASP. Our own scripts take slopes where runs give only forces or Berry phases, impose symmetry and sum rules, find the modes, and apply Gonze and Lee's formulas."}, "notes": ["Our DFT code calculated the response to a field and the vibrations at Γ by perturbation theory in B3LYP, for the relaxed crystal. The force constants come from a coarser k-mesh than usual, and are corrected by the change that r²SCAN shows between the two."], "caution": "Some of these results are doubtful; see the notes after them.", "values": {"electronic_permittivity": null, "static_permittivity": null, "refractive_index": null, "birefringence": null, "lowest_optical_vibration_at_Γ_in_cm⁻¹": null, "highest_vibration_at_Γ_without_the_longitudinal_shift_in_cm⁻¹": null, "highest_vibration_at_Γ_with_the_longitudinal_shift_in_cm⁻¹": null}, "structure": {"cell": {"a": 6.759, "b": 8.433, "c": 8.821}, "sites": [["Cd", "8c", 0.0491, 0.1215, 0.1341], ["Sb", "8c", 0.136, 0.5726, 0.8985]], "relaxed_in": "B3LYP", "starting_structure": "a measured one from the Crystallography Open Database"}, "notes_on_the_results": {"notes": ["This tool's values are printed only as calculated, and are too unsure to count as results. The response to a field didn't converge with the k-points of our usual mesh, and no finer one was run.", "Electronic permittivity ε∞, with the ions held: 16.96 along a, 16.11 along b and 16.37 along c, with a mean of 16.48. Well below the gap and above the vibrations, the mean gives a refractive index of 4.059, and the birefringence is 0.104.", "Born charges in e, as means over directions: Cd +2.59 (principal values +1.58, +2.97 and +3.21), Sb −2.59 (principal values −3.54, −2.96 and −1.26).", "Static permittivity, with the ions free and the cell held: 27.1 along a, 27.6 along b and 29.2 along c, with a mean of 28.0. Of the 11.5 that the ions add to the mean, 2.23 comes from the vibration at 27 cm⁻¹ (kinetic energy 90% Cd and 10% Sb), 1.53 from that at 48 cm⁻¹ (67% Sb and 33% Cd) and 1.38 from that at 143 cm⁻¹ (53% Cd and 47% Sb). The polar vibrations' mean frequency, weighted by what each adds and taken over inverse squares, is 50 cm⁻¹.", "Optical vibrations at Γ, without the longitudinal shift, run from 27 to 169 cm⁻¹, and number 45. The lowest one's kinetic energy is 90% Cd and 10% Sb, and the highest one's 95% Sb. With the field that a long polar wave brings, the polar vibrations reach 161 cm⁻¹ at most, so the highest frequency is still the 169 of one that isn't polar."], "on_the_method": {"caveats": ["This tool's values are printed only as calculated, and are too unsure to count as results."]}}, "run_times": {"this_calculation": ["Our DFT code, B3LYP DFPT Γ-point phonons with their ground state (16 atoms, 8 k-points): 11 min on 32 vCPUs (Intel Xeon).", "Our DFT code, r²SCAN DFPT Γ-point phonons with their ground state, 2 runs (16 atoms): 4.2 min (8 k-points) and 17 min (72 k-points) on 16 vCPUs.", "Our DFT code, B3LYP DFPT permittivity and Born charges with their ground state (16 atoms, 16 k-points): 21 min on 32 vCPUs (Intel Xeon).", "Together these used 23 vCPU-hours."]}}